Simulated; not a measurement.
{"formula": "Lu2MnS4", "space_group": "Fd-3m", "property": "refractive index and optical absorption", "method": {"name": "r²SCAN by independent particles, moved to HSE06's gap, without excitons, local fields, phonons or spin–orbit coupling", "program": "dft", "known_error": "We have no test on magnets, and in our tests on 54 other crystals with direct gaps over 1.2 eV, it missed the refractive index measured below the gap by 3% on average."}, "notes": ["In a magnet one shift for all transitions is crude, and those within an ion's own shell, which colour many such crystals, are missing. Its magnetic order, with its orbitals, has less symmetry than the given structure, and so adds to any difference between polarisations. Domains, or warmth, would average that part out.", "The onsets share the error of HSE06's gap. In our tests on eight chalcogenides of divalent manganese, HSE06 missed the measured gap by 0.3 eV on average, and was about 1 eV too narrow in the one oxide.", "The remaining notes are on the crystal's structure and ground state.", "r²SCAN can choose the wrong magnetic order, or give one to a crystal that really has none."], "caution": "Some of these results are doubtful; see the notes after them.", "structure": {"origin_choice": 2, "cell": {"a": 10.899}, "sites": [["Lu", "16c", 0, 0, 0], ["Mn", "8b", 0.375, 0.375, 0.375], ["S", "32e", 0.2453, 0.2453, 0.2453]], "relaxed_in": "r²SCAN", "starting_structure": "a measured one from the Crystallography Open Database"}, "values": {"refractive_index_at_long_wavelengths": 2.36, "electronic_permittivity": 5.58, "refractive_index_at_589_nm": 2.49, "abbe_number": null, "onset_of_direct_absorption_at_1_per_μm_eV": 3.43, "onset_above_band_gap_eV": 0.78, "onset_of_direct_absorption_at_10_per_μm_eV": 3.9, "direct_absorption_at_589_nm_per_μm": 0, "efficiency_of_an_ideal_solar_cell_0.5_μm_thick_by_direct_absorption_percent": 4.1}, "ground_state": {"method": "r²SCAN", "program": "dft", "energy_above_hull_meV_per_atom": 0, "magnetic_order": "antiferromagnetic"}, "notes_on_the_results": {"notes": ["Every transition is moved up by 0.69 eV, which makes the least direct gap 2.65 eV, as in HSE06. That is also its band gap.", "The transition across r²SCAN's least direct gap is weak: its Kane energy 2|p|²/m is 0.16 eV, as a mean over polarisations. The first transition at that point whose mean Kane energy is 1 eV or more lies 1.23 eV higher.", "Direct absorption that is under 1 per μm, but can still matter in a thick piece, begins at the least direct gap of 2.65 eV.", "Some polarisation reaches 1 per μm at 2.91 eV, and at 3.48 eV all of them do, a spread of 0.56 eV. In between, the strongest absorption falls back to 0.88 per μm, at 3.33 eV.", "Up to 10 eV, the mean ε₂, smoothed, has peaks of 7.1 at 4.3 eV, 7.0 at 5.0 eV and 7.7 at 8.3 eV.", "The mean index rises by 0.1101 from 656 to 486 nm, for an Abbe number of 13.5, which doesn't count, since the crystal absorbs at or near those wavelengths.", "Sunlight (AM1.5G) offers 4.5 mA/cm² above the band gap of 2.65 eV, of which a film 500 nm thick on a mirror, with no reflection at its front, absorbs 1.9. With only the radiative loss of a perfect absorber with that gap, a film's efficiency would be 4.1%.", "The order of its spins splits polarisations that the given structure makes alike, so the spread of the onsets is unsure, and the birefringence may owe something to that order.", "The remaining notes are on the crystal's structure and ground state.", "Without a U, the gap in r²SCAN of a compound with moments on an open d shell can be several times too narrow."]}, "run_times": {"this_property": ["HSE06 single point with band energies (28 atoms, 18 k-points, bands at 4 k-points, spin-polarised): 75 s on 32 vCPUs (AMD EPYC).", "r²SCAN single point with independent-particle optics, 2 runs (28 atoms, 64 k-points, spin-polarised): 85 s (1 k-point for the optics, 107 empty bands) and 62 min (180 empty bands) on 16 vCPUs (AMD EPYC).", "Together these used 18 vCPU-hours."]}}